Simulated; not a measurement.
{"formula": "Li2O", "space_group": "Fm-3m", "property": "barrier to an ion's migration", "of": {"ion": "Li", "charge": 1, "mechanism": "interstitial", "path": "the easiest"}, "method": {"name": "r²SCAN in a supercell, on paths from nudged elastic bands in the learned potential PET-MAD", "program": "The DFT code, with UPET 0.3.1 and ASE 3.30 for the paths", "known_error": "For insulators' own interstitials we have compared only four barriers with measurements, and plain r²SCAN was 0.2 to 0.4 eV too low for F in three fluorites, and 0.06 for Ag in AgBr."}, "notes": ["The barrier is the least energy, above the lowest form of one isolated interstitial, at which the hops that were found join into an endless path. The energy to make the interstitial, its binding to other defects, and zero-point motion are left out.", "The supercell has 81 atoms and repeats every 9.7 Å, with the crystal's lattice held. The interstitial is made by adding Li⁺, against a uniform background charge, so no polaron goes with it.", "The potential's own values, the hops' lengths, the neighbours at the saddle and the size corrections come from structures that the learned potential PET-MAD relaxed and DFT didn't. The potential was trained on r²SCAN, and has no notion of charge.", "Each energy has its own size correction, for the strain between the defect and its periodic copies, which the potential finds in a cell of 324 atoms.", "The search follows a limited number of forms and hops, and can miss a lower path.", "Fixed settings of the search for hops, unless a run says otherwise: BFGS relaxes the defect's forms to 0.015 eV/Å or for 150 steps, whichever comes first. A band starts with 5 to 9 images between its ends, and has springs of 1 eV/Å² and the improved tangent. FIRE moves it to 0.3 eV/Å or for 25 steps, and then, with its top image climbing and looser limits for the others, to 0.04 eV/Å or for 80 steps. A band that passes a resting place is split there. A top image that hasn't settled is then moved on its own, by BFGS. A hop is given up if its ends relax to other places, if over 0.12 eV/Å is left on its top image, or if an atom jumps over 2.2 Å between images. In a larger cell BFGS relaxes each form and saddle to 0.01 eV/Å or for 110 steps, with a saddle kept from moving along its band. Any band still running 120 minutes into the search is stopped, and so is any relaxation at 180 minutes.", "Fixed settings of DFT's correction of a hop: it takes up to 10 quasi-Newton steps, which start from the potential's force constants and move no atom over 0.2 Å. They end once the next is predicted to change the energy by under 0.02 eV, or 0.06 after the last that is allowed, and that change is added. A saddle whose first forces reach 0.15 eV/Å (rms) is also tested by a step off it, if any step is left.", "The remaining notes are on the crystal's structure and ground state.", "The gap in r²SCAN is typically 20 to 30% too narrow, by our tests."], "caution": "Some of these results are doubtful; see the notes after them.", "structure": {"cell": {"a": 4.573}, "sites": [["Li", "8c", 0.25, 0.25, 0.25], ["O", "4a", 0, 0, 0]], "relaxed_in": "r²SCAN", "starting_structure": "a measured one from the Crystallography Open Database"}, "values": {"barrier_eV": 0.57, "path_crosses_the_crystal": "in all three directions", "hops_calculated_in_DFT": [{"between": "two like interstitial sites", "atoms_move_by_Å": [1.99, 1.97], "saddle_above_the_lowest_form_eV": 0.57}], "neighbours_of_the_ion_that_moves_farthest": {"at_the_limiting_saddle": "3 O at 1.82 to 1.91 Å and 4 Li at 1.95 to 2.19 Å", "nearest_other_atom_there": "Li at 2.39 Å", "nearest_O_there_had_they_not_moved": "1.81 to 1.98 Å", "nearest_O_when_it_is_on_its_lattice_site": "4 at 1.98 Å"}, "size_correction_in_the_barrier_eV": -0.01, "by_the_learned_potential_alone": {"barrier_eV": 0.59, "energies_along_the_limiting_hop_without_size_correction_eV": [0.0, 0.21, 0.5, 0.61, 0.49, 0.2, 0.0], "limiting_hop_bows_by_Å": 0.0}}, "ground_state": {"method": "r²SCAN", "program": "dft", "energy_above_hull_meV_per_atom": 0, "magnetic_order": "none"}, "notes_on_the_results": {"notes": ["As the potential relaxes it, without DFT, the interstitial is at (0.00, 0.00, 0.50), with 6 O at 2.20 Å and 8 Li at 2.11 Å.", "For the interstitial and the saddle, DFT's energy is that of a structure which the potential relaxed and DFT didn't, since DFT's forces on it were already small.", "On the potential's interstitial and saddle, r²SCAN found forces of 0.03 eV/Å (rms), so small that the energy to be gained by relaxing was only estimated.", "In the supercell the potential has 0.61 eV for the saddle that limits its own easiest path, and on the same structures, with no atom moved, a second potential, PET-OMat, has 0.65 eV."]}, "run_times": {"this_property": ["The learned potential PET-MAD, relaxations and nudged elastic bands for an interstitial's hops (82 atoms, at least 1 path, minima and saddles relaxed again with 325 atoms): 1.7 min on 16 vCPUs (Intel Xeon).", "The learned potential PET-MAD, finite-difference Hessian to precondition DFT's steps, 2 runs (82 atoms): 2.2 to 2.3 min each on 4 vCPUs (AMD EPYC).", "r²SCAN single point, 2 runs (82 atoms, 1 k-point, charged cell): 10 to 23 s each on 4 vCPUs (Intel Xeon).", "Together these used 48 vCPU-minutes."]}}